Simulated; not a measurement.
{"formula": "ZnGa2Te3Se", "space_group": "P1", "property": "band gap", "method": {"name": "HSE06, without phonons or spin–orbit coupling, but for the values that name the coupling", "program": "dft", "known_error": "In our tests on 150 semiconductors to which it gave 1 to 4 eV, HSE06 missed the measured gap by 0.3 eV on average, and was up to about 1 eV too narrow in ionic ones."}, "notes": ["The change that spin–orbit coupling makes to the gap is from HSE06 made self-consistent with it.", "In our tests on 16 gaps under 4 eV, HSE06 with the coupling was 0.2 eV narrower than measured on average, and it can be 1 eV narrower in an ionic crystal.", "Coordinates of k are in the reciprocal axes of the conventional cell."], "structure": {"cell": {"a": 5.868, "b": 5.879, "c": 7.085, "alpha": 114.37, "beta": 113.48, "gamma": 90.86}, "sites": [["Zn", "1a", 0, 0, 0], ["Ga", "1a", 0.5206, 0.5226, 0.0012], ["Ga", "1a", 0.7549, 0.2819, 0.5158], ["Te", "1a", 0.1411, 0.121, 0.735], ["Te", "1a", 0.3788, 0.88, 0.2753], ["Te", "1a", 0.9136, 0.4189, 0.2733], ["Se", "1a", 0.6231, 0.6417, 0.7478]], "relaxed_in": "r²SCAN+rVV10", "starting_structure": "a calculated one from the Open Quantum Materials Database"}, "values": {"band_gap_eV": 1.82, "gap_type": "indirect", "valence_top_at": "Γ", "conduction_bottom_at": "zone-boundary point k = (0.5, 0.5, −0.5)", "least_direct_gap_eV": 2.0, "least_direct_gap_at": "Γ", "band_gap_with_spin_orbit_eV": 1.57, "least_direct_gap_with_spin_orbit_eV": 1.75}, "ground_state": {"method": "r²SCAN+rVV10", "program": "dft", "energy_above_hull_meV_per_atom": 12, "band_gap_eV": 1.38, "band_gap_with_spin_orbit_eV": 1.17, "magnetic_order": "none"}, "run_times": {"this_property": ["HSE06 single point with band energies, 2 runs (7 atoms, bands at 3 k-points): 18 s (3×3×3 k-mesh) and 48 s (100 k-points) on 16 vCPUs (AMD EPYC).", "HSE06+SOC single point with band energies (7 atoms, 3×3×3 k-mesh, bands at 3 k-points): 3.0 min on 16 vCPUs (AMD EPYC).", "Together these used 65 vCPU-minutes."]}}